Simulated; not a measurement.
{"formula": "Li3Mg5PbSb3", "space_group": "R3m", "property": "electric field gradients and quadrupole couplings", "method": {"name": "r²SCAN+rVV10", "program": "dft", "known_error": "In our tests on 74 crystals, 83 quadrupole couplings of various elements lay typically 10% from the measured ones, and within 25% four times in five, though small ones can be far off."}, "notes": ["The gradients are for atoms at rest. Vzz is the tensor's principal value of largest size. A coupling is the size of eQVzz/h, for the isotope's tabulated quadrupole moment Q (Stone, IAEA, INDC(NDS)-0833, 2021). A site's number counts its element's sites in the structure's order.", "Spin–orbit coupling is left out, which can move the gradients at and beside Pb and Sb. In our tests it moved some heavy elements' by next to nothing, and Bi's in Bi₂Se₃ by over half.", "We haven't compared a gradient at Pb with measurement, so the known error doesn't cover it.", "The remaining notes are on the crystal's structure and ground state.", "Without spin–orbit coupling, the gap in r²SCAN+rVV10 of a compound of Pb, Bi or Po can be far wider than the real one, as it is in PbTe and Bi₂Te₃.", "With spin–orbit coupling a gap in r²SCAN+rVV10 is usually too narrow, so it needn't be nearer the real one than the gap without."], "values": {"sites": {"Li1": {"Vzz_1e21_V_per_m2": -0.013, "asymmetry": 0.0, "isotope": "7Li", "quadrupole_coupling_size_MHz": 0.013, "highest_NQR_line_MHz": 0.006}, "Li2": {"Vzz_1e21_V_per_m2": -0.018, "asymmetry": 0.0, "isotope": "7Li", "quadrupole_coupling_size_MHz": 0.017, "highest_NQR_line_MHz": 0.009}, "Li3": {"Vzz_1e21_V_per_m2": -0.01, "asymmetry": 0.0, "isotope": "7Li", "quadrupole_coupling_size_MHz": 0.0096, "highest_NQR_line_MHz": 0.0048}, "Mg1": {"Vzz_1e21_V_per_m2": -0.47, "asymmetry": 0.0, "isotope": "25Mg", "quadrupole_coupling_size_MHz": 2.27, "highest_NQR_line_MHz": 0.681}, "Mg2": {"Vzz_1e21_V_per_m2": -0.042, "asymmetry": 0.0, "isotope": "25Mg", "quadrupole_coupling_size_MHz": 0.201, "highest_NQR_line_MHz": 0.06}, "Mg3": {"Vzz_1e21_V_per_m2": 0.15, "asymmetry": 0.0, "isotope": "25Mg", "quadrupole_coupling_size_MHz": 0.721, "highest_NQR_line_MHz": 0.216}, "Mg4": {"Vzz_1e21_V_per_m2": 0.77, "asymmetry": 0.0, "isotope": "25Mg", "quadrupole_coupling_size_MHz": 3.69, "highest_NQR_line_MHz": 1.11}, "Mg5": {"Vzz_1e21_V_per_m2": 0.27, "asymmetry": 0.0, "isotope": "25Mg", "quadrupole_coupling_size_MHz": 1.31, "highest_NQR_line_MHz": 0.393}, "Pb": {"Vzz_1e21_V_per_m2": 3.75, "asymmetry": 0.0}, "Sb1": {"Vzz_1e21_V_per_m2": -1.33, "asymmetry": 0.0, "Vzz_axis": "along c (along its bonds to Li and Mg)", "isotope": "121Sb", "quadrupole_coupling_size_MHz": 17.4, "highest_NQR_line_MHz": 5.23}, "Sb2": {"Vzz_1e21_V_per_m2": -1.46, "asymmetry": 0.0, "Vzz_axis": "along c (along its bonds to Li and Mg)", "isotope": "121Sb", "quadrupole_coupling_size_MHz": 19.2, "highest_NQR_line_MHz": 5.75}, "Sb3": {"Vzz_1e21_V_per_m2": 1.74, "asymmetry": 0.0, "Vzz_axis": "along c (towards a neighbouring Mg)", "isotope": "121Sb", "quadrupole_coupling_size_MHz": 22.8, "highest_NQR_line_MHz": 6.84}}}, "structure": {"cell": {"a": 4.716, "c": 46.178}, "sites": [["Li", "3a", 0, 0, 0], ["Li", "3a", 0, 0, 0.2507], ["Li", "3a", 0, 0, 0.5014], ["Mg", "3a", 0, 0, 0.1259], ["Mg", "3a", 0, 0, 0.3743], ["Mg", "3a", 0, 0, 0.6255], ["Mg", "3a", 0, 0, 0.7499], ["Mg", "3a", 0, 0, 0.8766], ["Pb", "3a", 0, 0, 0.0628], ["Sb", "3a", 0, 0, 0.3121], ["Sb", "3a", 0, 0, 0.563], ["Sb", "3a", 0, 0, 0.8142]], "relaxed_in": "r²SCAN+rVV10", "starting_structure": "a calculated one, made by putting other elements into a structure from the Materials Project or the Crystallography Open Database and relaxing it with the learned potential PET-OMat"}, "ground_state": {"method": "r²SCAN+rVV10", "program": "dft", "energy_above_hull_meV_per_atom": 8, "magnetic_order": "none"}, "notes_on_the_results": {"notes": ["By Löwdin's projections, Sb1's p orbital along the axis of Vzz holds 1.67 electrons, and the two across it 1.66 each on average; Sb2's p orbital along the axis of Vzz holds 1.67 electrons, and the two across it 1.66 each on average; Sb3's p orbital along the axis of Vzz holds 1.66 electrons, and the two across it 1.67 each on average. These counts move charge from anions to cations, so they compare only between sites with like neighbours, and to about 0.03 electron. In our tests an imbalance of under 0.2 electron followed the gradient poorly."]}, "run_times": {"this_property": ["r²SCAN+rVV10 single point with electric field gradients (12 atoms, 128 k-points): 26 s on 4 vCPUs (Intel Xeon).", "r²SCAN+rVV10 single point (12 atoms, 128 k-points): 32 s on 4 vCPUs (Intel Xeon).", "Together these used 3.9 vCPU-minutes."]}}